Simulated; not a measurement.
{"formula": "Se2S", "space_group": "P1", "property": "band gap", "method": {"name": "HSE06, without phonons or spin–orbit coupling, but for the values that name the coupling", "program": "dft", "known_error": "In our tests on 150 semiconductors to which it gave 1 to 4 eV, HSE06 missed the measured gap by 0.3 eV on average, and was up to about 1 eV too narrow in ionic ones."}, "notes": ["HSE06's band edges were sought on its k-mesh, at points where the ground state's bands lie at or near their edges, and where its own levels pointed to a narrower gap. So a place that symmetry doesn't fix is usually taken from those bands, and is only rough.", "In our tests on 16 gaps under 4 eV, HSE06 with the coupling was 0.2 eV narrower than measured on average, and it can be 1 eV narrower in an ionic crystal.", "Coordinates of k are in the reciprocal axes of the conventional cell."], "caution": "The crystal's structure or ground state is in some doubt; see the notes after the results.", "structure": {"cell": {"a": 5.68, "b": 5.726, "c": 5.584, "alpha": 81.74, "beta": 88.68, "gamma": 78.94}, "sites": [["Se", "1a", 0, 0, 0], ["Se", "1a", 0.0288, 0.5848, 0.1151], ["Se", "1a", 0.4522, 1.001, 0.5598], ["Se", "1a", 0.631, 0.5391, 0.1909], ["S", "1a", 0.0604, 0.0471, 0.6067], ["S", "1a", 0.5773, 0.6106, 0.5678]], "relaxed_in": "r²SCAN+rVV10", "starting_structure": "a calculated one from the Alexandria database"}, "values": {"band_gap_eV": 2.04, "gap_type": "indirect", "valence_top_at": "near k = (0.17, 0.49, −0.19)", "conduction_bottom_at": "near k = (0.51, 0.28, 0.52)", "least_direct_gap_eV": 2.13, "least_direct_gap_at": "near k = (0.49, 0.24, 0.51)", "band_gap_with_spin_orbit_eV": 1.97}, "ground_state": {"method": "r²SCAN+rVV10", "program": "dft", "energy_above_hull_meV_per_atom": 59, "band_gap_eV": 1.4, "magnetic_order": "none"}, "notes_on_the_results": {"notes": ["The gap with spin–orbit coupling is HSE06's, less the 0.07 eV that the coupling takes from the gap in r²SCAN on this structure.", "The remaining notes are on the crystal's structure and ground state.", "The crystal's relaxation moved far from the starting structure.", "Another structure of this formula, one built by analogy with a form of TeSe₂, in space group C2, lies 24 meV per atom below the crystal."]}, "run_times": {"this_property": ["HSE06 single point with band energies (6 atoms, 90 k-points, bands at 9 k-points): 35 s on 16 vCPUs (AMD EPYC).", "r²SCAN single point, 2 runs (6 atoms): 10 s (60 k-points) and 24 s (240 k-points) on 4 vCPUs (AMD EPYC).", "r²SCAN single point with band energies (6 atoms, 60 k-points, bands at 196 k-points): 11 s on 16 vCPUs (AMD EPYC).", "r²SCAN single point with band energies, 3 runs (6 atoms, 60 k-points): from 16 s (bands at 15 k-points) to 24 s (bands at 60 k-points) on 4 vCPUs (AMD EPYC), summing to 63 s.", "r²SCAN+SOC single point with band energies (6 atoms, 60 k-points, with a search for the band edges over many further k-points): 39 s on 16 vCPUs (AMD EPYC).", "Together these used 29 vCPU-minutes.", "Of these, the runs added for a study of the band edges with spin–orbit coupling (methods run: r²SCAN, r²SCAN+SOC) used 20 vCPU-minutes.", "A calculation may also rest on runs that weren't added for it."]}}